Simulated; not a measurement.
{"formula": "Zr2Cu2Au", "space_group": "P4/mbm", "property": "Bader charges", "method": {"name": "r²SCAN, with Bader's analysis of the density", "program": "our DFT code", "known_error": "In our tests on over 100 crystals, our DFT code's and VASP's mean charges of an element differed by 0.01 e in the median, and by about 0.3 e at most, in perchlorates, where our DFT code's match a calculation with all the electrons."}, "notes": ["A Bader charge is not an oxidation state: in a salt it's usually smaller, and in an alloy it also counts how the atoms share the space.", "Our own script averages the atoms' charges, and gives any maximum of the density on a bond between two like atoms of a non-metal or metalloid to those atoms.", "Electrons between the atoms, as in an electride, count as an atom's unless the density has a maximum there.", "The values leave out spin–orbit coupling."], "values": {"mean_charges_e": {"Zr": 1.64, "Cu": -0.98, "Au": -1.32}, "mean_basin_volumes_Å3": {"Zr": 14.2, "Cu": 16.2, "Au": 24.6}}, "structure": {"cell": {"a": 6.902, "c": 3.585}, "sites": [["Zr", "4g", 0.172, 0.672, 0], ["Cu", "4h", 0.3748, 0.8748, 0.5], ["Au", "2b", 0, 0, 0.5]], "relaxed_in": "r²SCAN", "starting_structure": "a calculated one from the Alexandria database"}, "ground_state": {"method": "r²SCAN", "program": "our DFT code", "energy_above_hull_meV_per_atom": 22, "magnetic_order": "none"}, "run_times": {"this_property": ["Our DFT code, r²SCAN single point with Bader charges (10 atoms, 504 k-points): 34 s on 4 vCPUs (AMD EPYC)."]}}